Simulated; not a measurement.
{"film": "amorphous In–Ga–Zn oxide (In:Ga:Zn = 1:1:2)", "defect": "an oxygen vacancy", "method": "Plane-wave PAW DFT in VASP 6.6.1, with the potentials In_d, Ga_d_GW, Zn, O and H, at 450 eV, in a periodic amorphous cell of about 72 metal atoms, made self-consistent at the one k-point (¼, ¼, ¼). Each run begins with a rough one in PBEsol, which in a charged cell gives a BRMIX warning, as it starts from neutral atoms. Every run is a single point at a structure that r²SCAN relaxed in our DFT code, in a cell that a learned potential had quenched. A defect's structure is a minimum from a search about one site. It needn't be the lowest there, nor its charge the stable one. The cell has one defect for about 100 O, and a uniform background cancels any charge. Its O are matched to the perfect film's by the least movement, which also names any vacant site, and a distance from the defect is from the nearest of that site and its H. r²SCAN and LAK are meta-GGAs, and HSE06 is a screened hybrid. A hyperfine coupling, as ESR or ENDOR sees it, is between the cell's one unpaired electron and a nucleus, with the atoms at rest, scalar relativity and no spin–orbit coupling. It has an isotropic (Fermi contact) part and a dipolar one, and its principal values include both. The core's polarisation is included for O, and left out for the metals. The nuclear g-factors are 5.586 for ¹H, −0.758 for ¹⁷O, 1.231 for ¹¹⁵In, 1.344 for ⁶⁹Ga and 0.350 for ⁶⁷Zn, from PySCF's table. An atom's spin is that within its own sphere, so the atoms' spins add up to less than one, and H's small sphere holds only about 37% of a neutral H atom's. The spread is the share of the atoms over which the spin lies, by the participation ratio of their spins' sizes. The pattern's standard deviation is that in field of all the ESR lines together, resolved splittings included, from the couplings of all the cell's In, Ga and H, taken as those isotopes, over all directions, at a g of 2 and in a much greater field. It isn't one line's width, and where one nucleus gives most of it, ESR may see separate lines. In, Ga and Zn count as bonded to O within 2.65, 2.35 and 2.5 Å, and to H within 2.45, 2.2 and 2.25, and H to O within 1.3.", "film's_making": "The film is modelled by 8 cubic, periodic and stoichiometric cells of 162 atoms, with no surface and no hydrogen of their own. A learned potential cooled each from a melt, at 30 K/ps from 1,900 to 700 K, at no pressure. Most compositions were cooled more slowly, but those like this one then tend to crystallise. r²SCAN relaxed the cells to zero pressure, though a cube keeps a shear stress of about 1 GPa, and aged them: it put a vacancy (neutral, and +2) or a proton at each O, or a hydride beside each metal atom, relaxed, undid that and relaxed again, and kept any form that was over 0.04 eV lower with no O–O or metal–metal bond. A wider search can still find lower ones. A sputtered or ALD film isn't made so, and its structure may differ.", "known_errors": "Such a form is almost never the stable one, and many sites have none. Of about 2,100, 99% lay over the mean of the two neighbouring charges in HSE06, and a neutral H atom by 1.7 to 3.2 eV. In eight small radicals in r²SCAN, each element's largest principal values were on average within 3% of those of PySCF with all electrons. In another, whose spin lies in a p orbital of O, r²SCAN's isotropic part there was 50% too large, and HSE06's 4%. At a Zn with spin in its d shell, the core's term that is left out can exceed the isotropic coupling. In six defects' cells in r²SCAN, four k-points moved the largest isotropic coupling by at most 3%, though in three the gap closed, so a larger cell, which wasn't tried, might not hold the electron so. LAK's and HSE06's values are at r²SCAN's structure, and would differ at their own. No second code has repeated a film.", "lab_check": "Against the largest principal values at ten nuclei, of interstitial Zn in ZnSe, H in CaF₂, muonium in MgO and the radicals ZnH, GaO and InO, HSE06's median miss was 5%, with eight within 30%, which passes our bars of 15% and three quarters. r²SCAN's was 5%, and LAK's 6%. But the only Ga and In among them, in GaO and InO, were 46 and 68% too small in HSE06, 30 and 44% in r²SCAN, and 10 and 12% in LAK. We found no measured coupling of a vacancy, or in a film.", "series": "Hyperfine couplings: oxygen vacancies in amorphous In–Ga–Zn oxide (In:Ga:Zn = 1:1:2)", "cell": {"name": "cell 4, site 85", "atoms_with_no_defect": "In18 Ga18 Zn36 O90", "side_Å": 12.73, "film's_density_g/cm³": 5.67}, "charge": "+1", "metals_about_the_vacant_site_in_the_perfect_film": "GaZn2", "atoms_within_4_Å_of_the_defect_or_described_below,_by_their_numbers_in_this_cell,_xyz_in_Å": "the vacant site: 0.00 0.00 0.00; Ga 20: -0.61 -1.05 1.30; Zn 39: -0.35 -0.91 -1.71; Zn 67: 2.33 0.59 0.19; O 154: -0.76 0.13 2.68; O 86: 0.73 -2.29 1.51; O 121: 1.48 -1.29 -2.13; O 136: -2.42 -1.53 1.34; O 109: 1.98 2.08 1.35; O 74: -0.29 0.43 -3.21; O 146: -2.02 -1.76 -1.96; O 132: 2.48 1.78 -1.36; Zn 54: 0.48 3.35 0.82; O 141: 3.40 -0.89 0.06; O 96: -1.26 3.44 0.04; Zn 70: -2.56 -2.61 -0.27; In 15: 2.16 -2.85 3.10; Ga 18: -2.95 -1.18 -3.52", "electrons": "one more than O²⁻, OH⁻, H⁻ and H₂ need", "spin's_spread": {"r²SCAN": 0.049, "LAK": 0.05, "HSE06": 0.041}, "atom_with_the_most_spin_in_its_sphere": {"r²SCAN": "Ga 20", "LAK": "Ga 20", "HSE06": "Ga 20"}, "nuclei,_which_are_any_H_and_the_atoms_with_the_most_spin_or_contact_density": [{"nucleus": "⁶⁹Ga of atom 20", "neighbours": "O at 1.83, 1.84 and 1.87 Å; nearest metal Zn at 2.95 Å", "from_the_defect_Å": 1.78, "in_the_perfect_film": "O at 1.82, 1.82, 1.87 and 1.88 Å; nearest metal Zn at 3.02 Å", "moved_from_there_Å": 0.12, "spin_in_s,_p_and_d": {"r²SCAN": "0.074 0.085 0.011", "LAK": "0.075 0.083 0.010", "HSE06": "0.078 0.091 0.013"}, "isotropic_coupling_MHz": {"r²SCAN": 1423, "LAK": 1450, "HSE06": 1477}, "principal_values_MHz": {"r²SCAN": [1363, 1368, 1538], "LAK": [1387, 1391, 1572], "HSE06": [1414, 1418, 1599]}}, {"nucleus": "¹⁷O of atom 86", "neighbours_(and_how_many_O_each_metal_has)": "Ga at 1.84 Å (3 O), Ga at 1.92 Å (5 O), In at 2.21 Å (6 O)", "from_the_defect_Å": 2.84, "in_the_perfect_film": "Ga at 1.87 Å (4 O), Ga at 1.90 Å (5 O), In at 2.16 Å (6 O)", "moved_from_there_Å": 0.11, "spin_in_s,_p_and_d": {"r²SCAN": "0.007 0.062 0.000", "LAK": "0.008 0.066 0.000", "HSE06": "0.008 0.060 0.000"}, "isotropic_coupling_MHz": {"r²SCAN": -66.0, "LAK": -68.2, "HSE06": -66.3}, "principal_values_MHz": {"r²SCAN": [-53.1, -53.7, -91.3], "LAK": [-55.5, -56.2, -92.9], "HSE06": [-53.6, -54.1, -91.3]}}, {"nucleus": "⁶⁷Zn of atom 39", "neighbours": "O at 1.90, 1.91 and 2.01 Å; nearest metal Ga at 2.84 Å", "from_the_defect_Å": 1.97, "in_the_perfect_film": "O at 1.92, 1.94, 1.97 and 2.02 Å; nearest metal Ga at 2.86 Å", "moved_from_there_Å": 0.11, "spin_in_s,_p_and_d": {"r²SCAN": "0.017 0.031 0.020", "LAK": "0.015 0.031 0.021", "HSE06": "0.019 0.032 0.016"}, "isotropic_coupling_MHz": {"r²SCAN": 72.8, "LAK": 63.2, "HSE06": 78.6}, "principal_values_MHz": {"r²SCAN": [62.8, 70.2, 85.4], "LAK": [52.7, 60.1, 76.8], "HSE06": [69.1, 75.1, 91.7]}}, {"nucleus": "¹⁷O of atom 136", "neighbours_(and_how_many_O_each_metal_has)": "Ga at 1.87 Å (3 O), Zn at 1.95 Å (4 O), Zn at 2.07 Å (4 O), In at 2.31 Å (6 O)", "from_the_defect_Å": 3.16, "in_the_perfect_film": "Ga at 1.88 Å (4 O), Zn at 1.93 Å (4 O), Zn at 2.06 Å (4 O), In at 2.33 Å (6 O)", "moved_from_there_Å": 0.04, "spin_in_s,_p_and_d": {"r²SCAN": "0.005 0.051 0.000", "LAK": "0.005 0.053 0.000", "HSE06": "0.005 0.049 0.000"}, "isotropic_coupling_MHz": {"r²SCAN": -42.8, "LAK": -45.0, "HSE06": -43.4}, "principal_values_MHz": {"r²SCAN": [-32.4, -32.7, -63.3], "LAK": [-34.9, -35.1, -65.1], "HSE06": [-33.0, -33.4, -63.9]}}, {"nucleus": "¹¹⁵In of atom 15", "neighbours": "O at 2.13, 2.13, 2.20, 2.21, 2.21 and 2.38 Å; nearest metal Zn at 2.94 Å", "from_the_defect_Å": 4.74, "in_the_perfect_film": "O at 2.12, 2.14, 2.16, 2.19, 2.22 and 2.50 Å; nearest metal Zn at 2.94 Å", "moved_from_there_Å": 0.0, "spin_in_s,_p_and_d": {"r²SCAN": "0.003 0.003 0.001", "LAK": "0.003 0.003 0.001", "HSE06": "0.003 0.003 0.001"}, "isotropic_coupling_MHz": {"r²SCAN": 87.9, "LAK": 74.5, "HSE06": 78.7}, "principal_values_MHz": {"r²SCAN": [83.8, 84.3, 95.5], "LAK": [70.3, 70.8, 82.2], "HSE06": [74.6, 75.0, 86.6]}}, {"nucleus": "⁶⁹Ga of atom 18", "neighbours": "O at 1.85, 1.86, 1.87 and 1.90 Å; nearest metal Zn at 3.00 Å", "from_the_defect_Å": 4.74, "in_the_perfect_film": "O at 1.85, 1.86, 1.86 and 1.89 Å; nearest metal Zn at 2.99 Å", "moved_from_there_Å": 0.04, "spin_in_s,_p_and_d": {"r²SCAN": "0.001 0.001 0.001", "LAK": "0.001 0.001 0.001", "HSE06": "0.001 0.001 0.001"}, "isotropic_coupling_MHz": {"r²SCAN": 25.4, "LAK": 21.8, "HSE06": 23.1}, "principal_values_MHz": {"r²SCAN": [23.9, 24.1, 28.3], "LAK": [20.2, 20.4, 24.8], "HSE06": [21.7, 21.7, 25.9]}}], "ESR_pattern's_standard_deviation_mT": {"whole": {"r²SCAN": 57.8, "LAK": 58.6, "HSE06": 59.7}, "without_the_nucleus_that_adds_most": {"r²SCAN": 9.8, "LAK": 8.2, "HSE06": 8.6}}, "run_times": ["r²SCAN single point with spin, and hyperfine couplings, in VASP (161 atoms): 1,871 s on 16 vCPUs (Intel Xeon).", "LAK single point with spin, and hyperfine couplings, in VASP (161 atoms): 1,331 s on 16 vCPUs (Intel Xeon).", "HSE06 single point with spin, and hyperfine couplings, in VASP (161 atoms): 3,277 s on 32 vCPUs (Intel Xeon)."]}